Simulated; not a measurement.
{"formula": "PdPS", "space_group": "Pca2_1", "property": "band gap", "method": {"name": "HSE06, without phonons or spin–orbit coupling", "program": "dft", "known_error": "In our tests HSE06 closed several narrow gaps, of up to 0.3 eV, and an optical one of 0.75 eV. A zero can also be false where the real crystal has a lower symmetry."}, "notes": ["The calculation keeps the crystal's symmetry, so it could miss a gap that needs orbitals or charges to order, or atoms to pair."], "structure": {"cell": {"a": 5.827, "b": 5.895, "c": 5.849}, "sites": [["Pd", "4a", 0.0094, 0.2366, 0], ["P", "4a", 0.1052, 0.1395, 0.3892], ["S", "4a", 0.1008, 0.6483, 0.0931]], "relaxed_in": "r²SCAN", "starting_structure": "a calculated one from the Alexandria database"}, "values": {"band_gap_eV": 0.0}, "measured": ["Measured on PdPS (Pbcn): band gap 1.45 eV.", "Measured on PdPS (Pbcn): optical gap 1.38 eV (single crystal, 298 K, optical transmission)."], "ground_state": {"method": "r²SCAN", "program": "dft", "energy_above_hull_meV_per_atom": 90, "band_gap_eV": 0.0, "magnetic_order": "none"}, "notes_on_the_results": {"notes": ["The remaining notes are on the crystal's structure and ground state.", "The crystal lies 90 meV per atom above another structure of this formula, one from the Materials Project in space group Pbcn."]}, "run_times": {"this_property": ["HSE06 single point with band energies (12 atoms, 5×5×5 k-mesh, bands at 12 k-points): 68 s on 16 vCPUs (Intel Xeon).", "HSE06 single point (12 atoms, 5×5×5 k-mesh): 19 s on 16 vCPUs (AMD EPYC).", "Together these used 23 vCPU-minutes."]}}